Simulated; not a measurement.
{"formula": "CsScSnCl6", "space_group": "P312", "property": "band gap under pressure", "method": {"name": "r²SCAN+rVV10, from cells of slightly less and more volume with the shape and atoms relaxed, at 0 K", "program": "dft", "known_error": "In our tests of r²SCAN on nine mostly stiff crystals without moments, the gap's dE/d ln V was on average 1.0 eV from the measured one and its dE/dP 7 meV per GPa, though a soft crystal's error per GPa can be many times that."}, "notes": ["The slopes leave out spin–orbit coupling, which can change them.", "The remaining notes are on the crystal's structure and ground state.", "The gap of a halide in r²SCAN+rVV10 is typically 25 to 35% too narrow, by our tests."], "caution": "Some of these results are doubtful; see the notes after them.", "structure": {"cell": {"a": 7.008, "c": 7.375}, "sites": [["Cs", "1a", 0, 0, 0], ["Sc", "1d", "1/3", "2/3", 0.5], ["Sn", "1f", "2/3", "1/3", 0.5], ["Cl", "6l", 0.0347, 0.3881, 0.3019]], "relaxed_in": "r²SCAN+rVV10", "starting_structure": "a calculated one from the Alexandria database"}, "values": {"gap_slope_with_pressure_meV_per_GPa": -120, "gap_slope_with_log_volume_eV": 1.52, "least_direct_gap_slope_with_log_volume_eV": null, "hydrostatic_bulk_modulus_GPa": 12.7}, "ground_state": {"method": "r²SCAN+rVV10", "program": "dft", "energy_above_hull_meV_per_atom": 60, "band_gap_eV": 3.27, "band_gap_with_spin_orbit_eV": 3.24, "magnetic_order": "none"}, "notes_on_the_results": {"notes": ["With 2% less and more volume (steps of 0.02 in ln V), and the shape and atoms relaxed, the pressure changes by +0.25 and −0.26 GPa, which is a bulk modulus of 12.7 GPa. Each 1% of volume changes a by 0.01% and c by 0.97%.", "The r²SCAN+rVV10 gap changes by −33 meV when squeezed and by +28 meV when stretched, so dE/d ln V is 1.52 eV and dE/dP is −119.9 meV per GPa.", "The least direct gap changes by −37 meV when squeezed and by +27 meV when stretched. Those make no single slope. The squeezed side alone gives a dE/d ln V of 1.86 eV and the stretched side 1.36, and neither counts as a result.", "In this method a strain lowers the structure's energy, so it is mechanically unstable, and these results are for it with its symmetry kept."]}, "run_times": {"this_property": ["r²SCAN+rVV10 relaxation in a fixed cell, 7 runs (9 atoms, 150 k-points): from 8 s to 25 s (both of those: 1 step) on 16 vCPUs (Intel Xeon), summing to 1.8 min.", "r²SCAN+rVV10 single point with band energies, 3 runs (9 atoms, bands at 18 k-points): from 17 s (48 k-points) to 19 s (4×4×4 k-mesh) on 4 vCPUs (Intel Xeon), summing to 53 s.", "Together these used 32 vCPU-minutes."]}}